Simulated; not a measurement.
{"formula": "YNiGe", "space_group": "Pnma", "property": "electric field gradients and quadrupole couplings", "method": {"name": "r²SCAN", "program": "our DFT code", "known_error": "In our tests on 74 crystals, 83 quadrupole couplings of various elements lay typically 10% from the measured ones, and within 25% four times in five, though small ones can be far off."}, "notes": ["The gradients are for atoms at rest. Vzz is the tensor's principal value of largest size. A coupling is the size of eQVzz/h, for the isotope's tabulated quadrupole moment Q (Stone, IAEA, INDC(NDS)-0833, 2021).", "The gradient at Ni is less sure than the known error says. In our repeats of gradients over 0.3 × 10²¹ V/m² that passed our other checks, our DFT code's and VASP's sizes differed by over a quarter at 17 of 48 sites of Ni and 12 of 44 of Ir, against 4% of all others."], "caution": "Some of these results are doubtful; see the notes after them.", "values": {"sites": {"Y": {"Vzz_1e21_V_per_m2": 1.66, "asymmetry": 0.52}, "Ni": {"Vzz_1e21_V_per_m2": 3.15, "asymmetry": 0.79, "isotope": "61Ni", "quadrupole_coupling_size_MHz": 12.3, "highest_NQR_line_MHz": 6.78}, "Ge": {"Vzz_1e21_V_per_m2": 6.63, "asymmetry": 0.29, "Vzz_axis": "at 82° to its shortest bond (to Ni)", "isotope": "73Ge", "quadrupole_coupling_size_MHz": 31.4, "highest_NQR_line_MHz": 5.2}}}, "structure": {"cell": {"a": 6.933, "b": 4.208, "c": 7.252}, "sites": [["Y", "4c", 0.0076, 0.25, 0.2074], ["Ni", "4c", 0.3089, 0.25, 0.9191], ["Ge", "4c", 0.1978, 0.25, 0.5888]], "relaxed_in": "r²SCAN", "starting_structure": "a calculated one from the Materials Project"}, "ground_state": {"method": "r²SCAN", "program": "our DFT code", "energy_above_hull_meV_per_atom": 0, "magnetic_order": "none"}, "notes_on_the_results": {"notes": ["By Löwdin's projections, Ge's p orbital along the axis of Vzz holds 1.07 electrons, and the two across it 1.14 each on average. These counts move charge from anions to cations, so they compare only between sites with like neighbours, and to about 0.03 electron. In our tests an imbalance of under 0.2 electron followed the gradient poorly.", "At Y and Ni, a coarser mesh of k-points may change the gradient by up to a quarter, or by 0.04 × 10²¹ V/m² where it is small.", "The remaining notes are on the crystal's structure and ground state.", "Learned potentials relaxed some other structures of this formula and put them higher, and DFT didn't calculate them, so one may still be lower."]}, "run_times": {"this_property": ["Our DFT code, r²SCAN single point with electric field gradients (12 atoms, 924 k-points): 15 s on 16 vCPUs (AMD EPYC).", "Our DFT code, r²SCAN single point with electric field gradients (12 atoms, 400 k-points): 35 s on 4 vCPUs (AMD EPYC).", "Our DFT code, r²SCAN single point (12 atoms, 400 k-points): 50 s on 4 vCPUs (AMD EPYC).", "Together these used 9.7 vCPU-minutes."]}}